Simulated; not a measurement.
{"formula": "Sr3SnSe4", "space_group": "Pmm2", "property": "Pockels effect", "method": {"name": "r²SCAN perturbation theory for χ⁽²⁾, the Raman tensors and the Born charges, and r²SCAN+rVV10 finite displacements for the vibrations at Γ, in a clamped cell at 0 K and at low optical frequency", "program": "The DFT code, with our own scripts for combining those by Veithen, Gonze and Ghosez's formula", "known_error": "In our tests on three crystals whose gaps in r²SCAN are under 1.5 eV, CdSe's r was 0.9 times the measured one, GaAs's 1.4 times, and CuCl's had the wrong sign."}, "notes": ["r is in Voigt's notation, with x, y and z along a, b and c. Symmetry gives the entries that aren't listed, and all change sign in the inverted crystal.", "Each largest value is over all polarisations of the light and directions of the field. The field's sense, which isn't given, is the one that makes r positive, and its parts' signs follow that.", "A field E changes the refractive index n by −n³rE/2.", "A direction in square brackets is a lattice vector's.", "Where a cation has a lone pair, as Pb, Bi and Sn can, r²SCAN can greatly overstate the polar distortion, as it did in PbTiO₃ and Sn₂P₂S₆.", "The values leave out spin–orbit coupling."], "caution": "The crystal's structure or ground state is in some doubt; see the notes after the results.", "values": {"largest_r_pm_per_V": 83.1, "largest_n3r_pm_per_V": 1952, "largest_n3r_over_the_permittivity_along_the_field_pm_per_V": 62.5, "of_the_largest_r": {"light_polarised": "along [101]", "field": "at θ = 76° from z and φ = 0° from x", "electrons_part_pm_per_V": 20.1, "ions_part_pm_per_V": 63.0, "clamped_permittivity_along_the_field": 38.1, "vibrations_that_give_most": [{"frequency_cm-1": 64, "part_pm_per_V": 48.6, "kinetic_energy": "57% on Sn and 36% on Se"}, {"frequency_cm-1": 61, "part_pm_per_V": 7.49, "kinetic_energy": "54% on Se and 45% on Sr"}]}, "of_the_largest_n3r_over_the_permittivity": {"light_polarised": "at θ = 48° from z and φ = 0° from x", "field": "at θ = 33° from z and φ = 0° from x", "refractive_index": 2.869, "r_pm_per_V": 60.2, "electrons_part_pm_per_V": 18.9, "ions_part_pm_per_V": 41.2, "clamped_permittivity_along_the_field": 22.7, "vibrations_that_give_most": [{"frequency_cm-1": 64, "part_pm_per_V": 26.8, "kinetic_energy": "57% on Sn and 36% on Se"}, {"frequency_cm-1": 107, "part_pm_per_V": 5.49, "kinetic_energy": "52% on Se, 30% on Sn and 18% on Sr"}]}, "r_pm_per_V": {"r51": 80.6, "r13": 20.4, "r33": 20.0, "r42": 1.35, "r23": 0.81}, "electrons_parts_pm_per_V": {"r51": 18.2, "r13": 16.4, "r33": 4.16, "r42": 0.42, "r23": 0.53}, "ions_parts_pm_per_V": {"r51": 62.5, "r13": 4.01, "r33": 15.9, "r42": 0.93, "r23": 0.28}, "refractive_indices_for_light_polarised": {"along a": 2.937, "along b": 2.474, "along c": 2.79}}, "structure": {"cell": {"a": 4.365, "b": 12.399, "c": 4.412}, "sites": [["Sr", "1a", 0, 0, 0], ["Sr", "2h", 0.5, 0.2528, 0.4968], ["Sn", "1b", 0, 0.5, 0.014], ["Se", "1c", 0.5, 0, 0.4998], ["Se", "1d", 0.5, 0.5, 0.4311], ["Se", "2g", 0, 0.2526, 0.9985]], "relaxed_in": "r²SCAN+rVV10", "starting_structure": "a calculated one from the Open Quantum Materials Database"}, "ground_state": {"method": "r²SCAN+rVV10", "program": "dft", "energy_above_hull_meV_per_atom": 20, "magnetic_order": "none"}, "notes_on_the_results": {"notes": ["The electrons' response keeps r²SCAN's own gap, which is about 1.4 eV on its k-mesh, though a mesh can miss the band edges. The cell is clamped, as above its acoustic resonances, so the part that a piezoelectric strain adds is left out.", "The product n³r is largest for about the same light and field as r.", "The remaining notes are on the crystal's structure and ground state.", "At its size, the gap in r²SCAN+rVV10 is typically 20 to 40% too narrow, by our tests, and can be under half the real one."]}, "run_times": {"this_property": ["r²SCAN DFPT Raman tensors and χ⁽²⁾ with their ground state (8 atoms, 60 k-points, 400-point k-mesh for the density and further k-points of its own for the field's response): 9.4 min on 16 vCPUs (AMD EPYC).", "r²SCAN+rVV10 finite-difference Γ-point phonons with their ground state (8 atoms, 100 k-points): 75 s on 16 vCPUs (AMD EPYC).", "r²SCAN DFPT permittivity and Born charges with their ground state (8 atoms, 100 k-points, 243-point k-mesh for the density and further k-points of its own for the field's response): 90 s on 16 vCPUs (AMD EPYC).", "Together these used 3.3 vCPU-hours."]}}